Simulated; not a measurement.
{"formula": "ScCoSi2", "space_group": "Immm", "property": "plasma frequency and Fermi velocity", "method": {"name": "r²SCAN", "program": "The DFT code and BoltzTraP2 26.3.1", "known_error": "In our tests on 28 metals, its plasma frequencies missed the measured ones by 13% in the median and were mostly too high, most of all in the magnets Fe and FeSn, at 1.7 and 2.6 times the measured."}, "notes": ["BoltzTraP2 interpolated the bands from 454 irreducible k-points. The sums over the Fermi surface are at 300 K, without spin–orbit coupling. The plasma frequency is Drude's, unscreened. All electrons are taken to have one mean free path λ, which isn't calculated. Correlations that make electrons heavier are left out.", "The remaining notes are on the crystal's structure and ground state.", "r²SCAN puts the magnetic metals Cr, Fe and Co too low in energy beside many of their compounds, so one that has been made can seem unstable, most of all where that element is among its competing phases."], "values": {"plasma_frequency_eV": 2.99, "rms_fermi_velocity_1e5_m_per_s": 3.73, "resistivity_times_mean_free_path_1e-16_ohm_m2": 22.0, "lowest_plasma_frequency_eV": 1.81, "highest_plasma_frequency_eV": 4.44, "resistivity_times_mean_free_path_along_best_axis_1e-16_ohm_m2": 10.6, "resistivity_times_mean_free_path_along_worst_axis_1e-16_ohm_m2": 49.0}, "structure": {"cell": {"a": 3.891, "b": 8.153, "c": 14.66}, "sites": [["Sc", "4g", 0, 0.2369, 0], ["Sc", "4i", 0, 0, 0.2078], ["Co", "8l", 0, 0.2507, 0.3542], ["Si", "4i", 0, 0, 0.4155], ["Si", "4j", 0.5, 0, 0.0785], ["Si", "8l", 0, 0.3396, 0.1981]], "relaxed_in": "r²SCAN", "starting_structure": "a calculated one from the Alexandria database"}, "ground_state": {"method": "r²SCAN", "program": "dft", "energy_above_hull_meV_per_atom": 49, "magnetic_order": "none"}, "notes_on_the_results": {"notes": ["The plasma frequency is 4.44 eV along a, 1.97 along c and 1.81 along b, with a root mean square of 2.99. On their own k-mesh, these sums have 0.36 states per eV and atom at the Fermi level.", "The resistivity times λ is 10.6 × 10⁻¹⁶ Ω m² along a, 46.6 along c and 49.0 along b, with a harmonic mean of 22.0.", "The remaining notes are on the crystal's structure and ground state.", "The crystal lies 49 meV per atom above another structure of this formula, one from our own calculations in space group P6_3/mmc."]}, "run_times": {"this_property": ["r²SCAN single point with band energies, 5 runs (16 atoms, 225 k-points): from 14 s (bands at 77 k-points) to 39 s (bands at 320 k-points) on 16 vCPUs (Intel Xeon), summing to 2.4 min.", "BoltzTraP2, band interpolation and Boltzmann transport, 3 runs (16 atoms, 8 bands): from 3 s (77 irreducible k-points) to 5 s (454 irreducible k-points) on 4 vCPUs (AMD EPYC), summing to 11 s.", "Together these used 39 vCPU-minutes."]}}